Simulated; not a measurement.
{"film": "amorphous In–Ga–Zn oxide (In:Ga:Zn = 4:1:1)", "defect": "an added H₂ molecule", "series": "H₂ molecules in amorphous In–Ga–Zn oxide (In:Ga:Zn = 4:1:1), from site to site", "method": "Plane-wave PAW DFT in our DFT code, at the one k-point (¼, ¼, ¼) and at the film's own fixed lattice. r²SCAN found the structures, with the middle of a smooth cutoff at 330 eV in the searches and then at 540 eV. HSE06, DD-PBE0 and HISS are single points at those structures, at 510 eV. DD-PBE0 has 1/ε∞ = 0.257 of exact exchange, by the film's calculated ε∞, and HISS is a double range-separated hybrid. An even number of electrons was relaxed without spin, and then tested for a lower magnetic state in r²SCAN, but in the hybrids only at saddles with a narrow gap. \"HSE06, relaxed\" is no single point, but has each structure converged again in HSE06. At each charge DFT relaxed starting structures about the site, and for a full shell that stayed there a learned potential proposed more. The lowest form at the site was taken, which needn't be the lowest in the cell. Where hops were searched, it then settled, step by step, into any lower minimum that it reaches with its electrons kept, either over less than 0.2 eV or, if that minimum is no hop away, by a way no higher than its lowest hop. Values are for the settled form unless they say otherwise. Only intact H₂ was searched, and a split pair may lie lower. Its turning is treated as a harmonic vibration, which is crude in a wide void. A formation energy has the Fermi level at the conduction edge, counts O from ½O₂ and H from ½H₂ at rest, and has Kumagai and Oba's correction for a charge's images. A level (q/q′) is the Fermi level at which those charges tie. Levels are counted from the same method's conduction edge in the perfect cell, with its atoms at rest, so a negative one is in the gap and a positive one in the band. That edge is at Γ, from a 2×2×2 mesh. Electrons that spread over more than a quarter of the atoms are the band's, and give no value. Atoms' shares and charges, lengths and harmonic wavenumbers are r²SCAN's. A free energy adds the ideal gas and three modes for each atom that comes or goes, and no other change in the film's vibrations or edges. To see whether the glass itself had relaxed, each full shell's form was undone, with any missing O put back in the best of up to 25 holes. A form one hop away wasn't, and may include such a gain. It's the end of one of the lowest few hops, and others may end lower. In, Ga and Zn count as bonded to O within 2.65, 2.35 and 2.5 Å, and to H within 2.45, 2.2 and 2.25. A bond to O is broken or made if it passes that by 0.15 Å on both sides. Coordinates are in Å from the O, the vacant site, the H or the middle of two H.", "film's_making": "The film is modelled by 7 cubic, periodic and stoichiometric cells of 174 atoms, with no surface and no hydrogen of their own. A learned potential cooled each from a melt, at 10 K/ps from 1,900 to 700 K, at no pressure. 1 more of this film's cells was dropped for beginning to crystallise. r²SCAN relaxed the cells to zero pressure, though a cube keeps a shear stress of about 1 GPa, and aged them: it put a vacancy (neutral, and +2) or a proton at each O, or a hydride beside each metal atom, relaxed, undid that and relaxed again, and kept any form that was over 0.04 eV lower with no O–O or metal–metal bond. A wider search can still find lower ones. A sputtered or ALD film isn't made so, and its structure may differ.", "known_errors": "At 34 sites r²SCAN's search was repeated with twice the effort and another seed. Of their 60 forms, 49 kept their energy within 0.05 eV. Seven came out lower, by up to 0.4 eV (about 30% of r²SCAN's gap), and four higher, by up to 0.75. Forms in five compositions were relaxed again in cells eight times as large, in r²SCAN at the lower cutoff and with no new search. Some bare vacancies then gave their electrons to the band, and fell by 0.4 to 1.5 eV (30% of r²SCAN's gap or more), so the small cell can hold forms that a film wouldn't. They were all three neutral ones whose filled level lay within 0.3 eV of the conduction edge, three of 13 from there to 0.7, and seven of nine at +1 within 0.6, but none of 13 deeper forms. With electrons kept at the defect, 39 levels moved by 0.05 eV (root mean square; 4% of that gap), and 81 formation energies by 0.06, but 20 others, in which more than five atoms move over 0.5 Å, by 0.18 (15%). At the same structures, 16 r²SCAN levels differed in VASP by 0.04 eV, and 40 formation energies by 0.07 (root mean squares; 3 and 5% of the gap). From each method's conduction edge, 29 levels lay on average 0.57 eV higher in r²SCAN than in the RPA with G₀W₀'s edge, and 0.40 higher in HSE06 (19 and 14% of G₀W₀'s gap). DD-PBE0's and HISS's differed from the RPA's by 2 and 5% of it (root mean squares), though their gaps are 17% wider.", "lab_check": "We found no measured energy of H₂ in such a film, so that is unchecked. In crystalline ZnO, r²SCAN's harmonic H–H stretch was 1.4% under the one that measured lines imply.", "cell": {"atoms": "In48 Ga12 Zn12 O102", "side_Å": 13.17, "film's_density_g/cm³": 6.37}, "site": "cell 5, site 124, an O that was chosen beside its cell's widest void", "cell's_gap_eV": {"r²SCAN": 1.22, "HSE06": 2.22, "DD-PBE0": 2.98, "HISS": 3.11, "HSE06, relaxed": 2.3}, "charges": [{"charge": "0", "starting_structures": "33, of which 6 went to another place or bonding", "hydrogen_is": "H₂", "hydrogen": [{"nearest_O_Å": 2.176, "other_H_Å": 0.756, "Bader_charge_e": 0.06}, {"nearest_O_Å": 2.911, "other_H_Å": 0.756, "Bader_charge_e": -0.08}], "from_the_chosen_site_Å": 3.17, "film's_change": {"furthest_move": "O by 0.03 Å"}, "atoms_within_3.5_Å_xyz": "H -0.08 0.25 0.27; H 0.08 -0.25 -0.27; O -0.69 1.72 1.76; In 1.54 -1.43 1.63; O 2.65 -1.62 -0.21; O 0.40 -3.02 0.72; O -0.10 -1.23 2.90; O -0.50 0.16 -3.14; O 2.68 1.24 -1.19; In -1.57 2.77 0.19; In 1.06 1.69 -2.53; O -2.72 -1.70 -0.85; O 2.27 0.47 2.38; O 0.02 3.08 -1.25; O -3.00 1.47 -0.67; In -1.60 -1.60 -2.64; In -1.46 0.37 3.16", "H's_wavenumbers_cm⁻¹": [4157, 677, 458, 349, 274, 213], "formation_energy_eV": {"r²SCAN": -0.05, "HSE06": 0.05, "DD-PBE0": 0.05, "HISS": 0.01, "HSE06, relaxed": 0.06}, "a_lower_form_one_hop_away": {"hop": "from H₂ to one H on metal and a hydroxyl", "barrier_in_r²SCAN_eV": 0.22, "formation_energy_eV": {"r²SCAN": -0.11, "HSE06": -0.09, "DD-PBE0": -0.1, "HISS": -0.13, "HSE06, relaxed": -0.08}}, "to_add_for_a_free_energy_eV": {"for its H, against 0.05 bar of H₂": {"100 °C": 0.57, "250 °C": 0.77, "400 °C": 0.96}}}], "note_on_the_runs": "A run of rough relaxations has up to four, with the time of all and the steps of the longest.", "run_times": ["rough r²SCAN relaxations of a search, in our DFT code, 11 runs (174 to 176 atoms): 41 to 704 s each on 8 vCPUs (AMD EPYC).", "relaxations with a learned potential, and not DFT (176 atoms): 8 s on one shared H100.", "r²SCAN relaxation and single point, in our DFT code (176 atoms): 245 s on 8 vCPUs (AMD EPYC).", "single points in HSE06, DD-PBE0, HISS, with the search for lower states, in our DFT code, 2 runs (174 to 176 atoms): 40 to 52 s each on one H200.", "HSE06 relaxation and single point, in our DFT code, 2 runs (174 to 176 atoms): 23 to 29 s each on one H200.", "r²SCAN force constants by finite differences, in our DFT code (176 atoms): 345 s on 8 vCPUs (AMD EPYC).", "the molecule H₂ in each method, in our DFT code (2 atoms): 136 s on one H200.", "r²SCAN relaxation and single point, in our DFT code (174 atoms): 18 s on one H200.", "single points in r²SCAN, HSE06, DD-PBE0, HISS, with the search for lower states, in our DFT code (174 atoms): 136 s on one H200.", "single points in HSE06, with the search for lower states, in our DFT code (174 atoms): 39 s on one H200."]}